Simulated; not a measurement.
{"formula": "ZnIn4Ga3", "space_group": "C2/m", "property": "Bader charges", "method": {"name": "r²SCAN, with Bader's analysis of the density", "program": "our DFT code", "known_error": "In our tests on over 100 crystals, our DFT code's and VASP's mean charges of an element differed by 0.01 e in the median, and by about 0.3 e at most, in perchlorates, where our DFT code's match a calculation with all the electrons."}, "notes": ["Sites are numbered by element in the order of the structure's list, and are given only where an element's atoms differ by 0.05 e or more.", "A Bader charge is not an oxidation state: in a salt it's usually smaller, and in an alloy it also counts how the atoms share the space.", "Our own script averages the atoms' charges, and gives any maximum of the density on a bond between two like atoms of a non-metal or metalloid to those atoms.", "Electrons between the atoms, as in an electride, count as an atom's unless the density has a maximum there."], "structure": {"cell": {"a": 21.351, "b": 4.092, "c": 4.103, "beta": 100.03}, "sites": [["Zn", "2a", 0, 0, 0], ["In", "4i", 0.2218, 0, 0.7242], ["In", "4i", 0.3778, 0, 0.8804], ["Ga", "2d", 0, 0.5, 0.5], ["Ga", "4i", 0.087, 0, 0.5852]], "relaxed_in": "r²SCAN", "starting_structure": "a calculated one from the Alexandria database"}, "values": {"mean_charges_e": {"Zn": 0.05, "In": 0.13, "Ga": -0.19}, "charges_of_unlike_sites_e": {"In1": 0.03, "In2": 0.23, "Ga1": -0.1, "Ga2": -0.24}, "mean_basin_volumes_Å3": {"Zn": 16.4, "In": 25.5, "Ga": 19.3}}, "ground_state": {"method": "r²SCAN", "program": "our DFT code", "energy_above_hull_meV_per_atom": 68, "magnetic_order": "none"}, "run_times": {"this_property": ["Our DFT code, r²SCAN single point with Bader charges (8 atoms, 540 k-points): 11 s on 16 vCPUs (AMD EPYC)."]}}